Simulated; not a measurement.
{"formula": "Ba3F8", "space_group": "Cm", "property": "surface energy and band edges", "of": {"face": "(1 0 0)", "terminations": ["half a plane of F, with F at 0.58 Å and 2 F at 0.79 Å beneath it as cut", "half a plane of F, with 2 F at 1.09 Å, F at 1.66 Å and Ba at 2.20 Å beneath it as cut"]}, "method": {"name": "r²SCAN on a slab", "program": "dft"}, "notes": ["The cut leaves half of one plane on each side, and a face that ends in a whole plane can have very different values.", "The cut breaks 13.9 Ba–F (2.59 to 3.08 Å) bonds per nm², besides 2.0 Ba–F (3.32 Å) and 2.0 F–F (1.94 Å) contacts, for the two new faces together.", "The slab's two sides differ, so its energy and stress are their means, and any pair of numbers is in the order of the terminations.", "The slab is bare and stoichiometric. A learned potential (PET-OMat) chose its cut.", "The remaining notes are on the crystal's structure and ground state.", "Where the moments lie on non-metals, the gap in r²SCAN can be far narrower than a hybrid functional's.", "r²SCAN can choose the wrong magnetic order, or give one to a crystal that really has none."], "caution": "Some of these results are doubtful; see the notes after them.", "values": {"mean_surface_energy_J_per_m2": null, "ionisation_energy_eV": null, "electron_affinity_eV": null}, "structure": {"cell": {"a": 7.738, "b": 11.626, "c": 4.328, "beta": 94.58}, "sites": [["Ba", "2a", 0, 0, 0], ["Ba", "4b", 0.0308, 0.3181, 0.4941], ["F", "2a", 0.4301, 0, 0.1047], ["F", "2a", 0.6386, 0, 0.8808], ["F", "4b", 0.1124, 0.2192, 0.0089], ["F", "4b", 0.2144, 0.0832, 0.5301], ["F", "4b", 0.3554, 0.3732, 0.4862]], "relaxed_in": "r²SCAN", "starting_structure": "a calculated one from the Alexandria database", "slab": {"atoms": 55, "thickness_A": 19.3, "surface_cell": {"a": 4.33, "b": 11.63, "gamma": 90.0}}}, "ground_state": {"method": "r²SCAN", "program": "dft", "energy_above_hull_meV_per_atom": 74, "magnetic_order": "ferromagnetic", "kind_of_order_is_decided_in_this_method": false}, "notes_on_the_results": {"notes": ["Those differ slightly, which adds to the error of any difference between the runs, and can by itself fail a check.", "As cut, the slab has an electric field inside, from a polar cut or from charge that passes between its sides, and it wasn't relaxed. Another termination of this face needn't have one. Such a field tilts a slab's levels, and makes its energy depend on its thickness. So its figures are unreliable, and none is given as a value.", "The remaining notes are on the crystal's structure and ground state.", "The magnetic order is undecided, since the lowest states are too close to rank with confidence."], "on_the_method": {"known_error": "None applies, since it gives no value."}}, "run_times": {"this_property": ["The learned potential PET-OMat, first guess at the structure, which DFT may not use (11 atoms): 8 s on 4 vCPUs (AMD EPYC).", "The learned potential PET-OMat, screening and relaxations of candidate slabs, 3 runs (at most 96 atoms): from 1.8 min (1 face) to 11 min (14 faces) on 16 vCPUs (AMD EPYC), summing to 15 min.", "r²SCAN single point, 21 runs (spin-polarised): from 22 s (11 atoms, 189 k-points) to 19 min (55 atoms, 65 k-points, cell with vacuum) on 16 vCPUs, summing to 86 min.", "r²SCAN single point, 2 runs (11 atoms, spin-polarised): 33 s (60 k-points) and 40 s (70 k-points) on 4 vCPUs (Intel Xeon).", "r²SCAN relaxation in a fixed cell, 5 runs (spin-polarised, cell with vacuum): from 78 s (22 atoms, 12 k-points, 11 steps) to 11 min (33 atoms, 54 k-points, 12 steps) on 16 vCPUs, summing to 20 min.", "r²SCAN relaxation in a fixed cell, 2 runs (spin-polarised, cell with vacuum): 25 min (44 atoms, 4 k-points, 16 steps) and 29 min (55 atoms, 12 k-points, 7 steps) on 16 vCPUs (Intel Xeon).", "r²SCAN single point with band energies, 2 runs (spin-polarised, cell with vacuum): 93 s (55 atoms, 21 k-points, bands at 21 k-points) and 7.7 min (66 atoms, 16 k-points, bands at 20 k-points) on 16 vCPUs.", "r²SCAN single point with band energies (11 atoms, 45 k-points, bands at 1 k-point, spin-polarised): 20 s on 4 vCPUs (Intel Xeon).", "HSE06 single point with band energies (11 atoms, 45 k-points, bands at 6 k-points, spin-polarised): 55 s on 16 vCPUs (AMD EPYC).", "HSE06 single point, 3 runs (spin-polarised, cell with vacuum): from 1.7 min (22 atoms, 15 k-points) to 5.5 min (33 atoms, 8 k-points) on 16 vCPUs, summing to 9.8 min.", "Together these used 52 vCPU-hours.", "These runs were for 5 cuts of its faces together."]}}